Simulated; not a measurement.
{"formula": "MnCoNiSn", "space_group": "F-43m", "property": "magnetic moments under pressure", "method": {"name": "r²SCAN, from cells of slightly less and more volume with the shape and atoms relaxed, at 0 K", "program": "dft", "known_error": "In our tests of r²SCAN on three strongly magnetic metals, the net moment's fall with pressure was within 12% of the measured one in two of them, but three times too small in YFe₂, and in 29 crystals whose d ln m/d ln V was 1 or more, another meta-GGA found no magnetic order in half, and typically differed by a factor of two in the rest."}, "notes": ["The values leave out spin–orbit coupling.", "The remaining notes are on the crystal's structure and ground state.", "r²SCAN can give a metal moments that are too large, or that the real one lacks, and can choose the wrong order."], "values": {"log_moment_slope_with_log_volume": 0.32, "hydrostatic_bulk_modulus_GPa": 154}, "structure": {"cell": {"a": 6.037}, "sites": [["Mn", "4a", 0, 0, 0], ["Co", "4c", 0.25, 0.25, 0.25], ["Ni", "4d", 0.75, 0.75, 0.75], ["Sn", "4b", 0.5, 0.5, 0.5]], "relaxed_in": "r²SCAN", "starting_structure": "a calculated one from the Materials Project"}, "ground_state": {"method": "r²SCAN", "program": "dft", "energy_above_hull_meV_per_atom": 0, "magnetic_order": "ferromagnetic"}, "notes_on_the_results": {"notes": ["With 2% less and more volume (steps of 0.02 in ln V), and the shape and atoms relaxed, in the same magnetic order, the pressure changes by +3.22 and −2.94 GPa, which is a bulk modulus of 154 GPa.", "The integral of the spin density's size, which is 1.62 μB per atom, changes by −0.68% when squeezed and by +0.61% when stretched, so d ln m/d ln V is 0.32. The net moment changes by −0.023 and +0.016 μB per formula unit."]}, "run_times": {"this_property": ["r²SCAN relaxation in a fixed cell, 3 runs (4 atoms, 16×16×16 k-mesh, spin-polarised, 1 step): 7 to 11 s each on 16 vCPUs (AMD EPYC), summing to 28 s."]}}